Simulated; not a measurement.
{"formula": "Nb2SnC", "space_group": "C2/m", "property": "optical response and colour of a metal", "method": {"name": "r²SCAN", "program": "dft", "known_error": "In our tests on 21 metals, its reflectance near 633 nm missed the measured one by 4 percentage points in the median, but by 19 to 28 in copper, TiN and AuAl₂, and in an earlier test by 38 in VN."}, "notes": ["The spectrum is that of independent particles, without local fields or spin–orbit coupling. The free electrons' damping isn't calculated, but taken as 0.1 eV. The transitions between bands are smeared by 0.1 eV, and their lifetimes, which would smooth peaks and dips, are left out.", "A reflectance is a flat surface's at normal incidence, and the colour is that of its mirror reflection in daylight. They and ε are means over polarisations. The film is free-standing and has that mean ε, and the sunlight is AM1.5G. The sphere is far smaller than the wavelength, and a value for a range is a mean over photon energy. The dip is the lowest clear local minimum from 390 to 750 nm, and its place is only rough.", "The lowest plasmon is taken as the first energy at which ε₁ rises through zero with an ε₂ under 2, or under 5 if that zero is sharp. The strongest peak of energy loss can lie far higher. Over 8 eV ε₁ often grazes zero, so the plasmon can be many eV wide, and another zero could have counted. Its energy hasn't been tested against measurement."], "caution": "The crystal's structure or ground state is in some doubt; see the notes after the results.", "values": {"unscreened_plasma_energy_of_free_electrons_eV": 5.37, "least_unscreened_plasma_energy_over_polarisations_eV": 4.53, "polarisation_of_plasmon_and_onset": "in the direction in which the crystal conducts best", "lowest_plasmon_eV": 17.87, "interband_onset_eV": null, "reflectance_percent": {"450 nm": 47, "550 nm": 47, "633 nm": 48, "650 nm": 49}, "permittivity_at_633_nm": {"ε1": 1.2, "ε2": 15}, "dip_in_reflectance": {"wavelength_nm": 480, "reflectance_percent": 45}, "interband_ε2": {"0.5 eV": 60, "0.75 eV": 39, "1 eV": 36, "1.25 eV": 28, "1.5 eV": 19, "2 eV": 15, "3 eV": 19, "5 eV": 11}, "colour_CIELAB": {"L*": 74, "a*": 1, "b*": 0, "C*": 1}, "sunlight_absorbed_by_an_opaque_piece_percent": 41, "daylight_through_a_10_nm_film_percent": 28, "width_of_hyperbolic_range_eV": 0.0, "absorption_of_a_small_sphere_in_water_um2_per_um3": {"400 to 700 nm": 13, "700 to 1350 nm": 5.9}, "mean_interband_ε2_from_800_to_2500_nm": 34}, "structure": {"cell": {"a": 5.63, "b": 3.182, "c": 7.622, "beta": 109.22}, "sites": [["Nb", "4i", 0.2406, 0, 0.6617], ["Sn", "2a", 0, 0, 0], ["C", "2d", 0, 0.5, 0.5]], "relaxed_in": "r²SCAN", "starting_structure": "a calculated one from the Alexandria database"}, "ground_state": {"method": "r²SCAN", "program": "dft", "energy_above_hull_meV_per_atom": 53, "magnetic_order": "none"}, "notes_on_the_results": {"notes": ["The free electrons' plasma energy is 5.37 eV (5.9 along a, 5.6 along b and 4.5 perpendicular to the ab plane). The plasmon is given for light polarised in the direction in which the crystal conducts best. That polarisation's ε₁ first rises through zero at 1.99 eV, but with an ε₂ of 14 that is too damped to count as a plasmon. The lowest zero that is sharp, or has little loss, is the plasmon at 17.87 eV.", "Up to 8 eV, the mean ε₂ of the transitions between bands has a local peak of 19 at 3.0 eV. For light polarised in the direction in which the crystal conducts best, the ε₂ of the transitions between bands is already over 1 at 0.3 eV, the lowest energy that is looked at, so no onset is given. A clear window, in which it stays under 1 just above the plasmon, is looked for only where the plasmon lies under 5 eV.", "At 633 nm, by axis, ε is −0.67 + 13i at 11° from a, 1.6 + 20i along b and 2.8 + 13i at 30° from c. Depending on the polarisation, the reflectance runs from 44 to 52%, a contrast of 8 points.", "The absorption of a small sphere of it in water has no strong, clear peak between 0.5 and 5 eV, but rises to 43 μm² per μm³ by 5 eV. The sphere's plasmon needs ε₁ near −3.5 and a small ε₂.", "From 4.02 eV to 5.59 eV, ε₁ is negative for one polarisation and positive for another, and that is the widest of several such stretches. But to count as hyperbolic it has to be larger in size than ε₂ in both, and no such range is 0.05 eV wide. Within that stretch it comes nearest at 5.08 eV, where ε is −4.2 + 11i along b and 4.5 + 11i at 4° from c.", "The remaining notes are on the crystal's structure and ground state.", "The crystal lies 53 meV per atom above another structure of this formula, one from the Materials Project in space group P6_3/mmc."]}, "run_times": {"this_property": ["r²SCAN single point with independent-particle optics (4 atoms, 864 k-points, 432-point k-mesh for the optics, 54 bands, k·p interpolation between the k-points): 44 s on 4 vCPUs (Intel Xeon)."]}}